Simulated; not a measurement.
{"formula": "ScSeBr", "space_group": "Pmmn", "property": "band gap under pressure", "method": {"name": "r²SCAN+rVV10, from cells of slightly less and more volume with the shape and atoms relaxed, at 0 K", "program": "dft", "known_error": "In our tests of r²SCAN on nine mostly stiff crystals without moments, the gap's dE/d ln V was on average 1.0 eV from the measured one and its dE/dP 7 meV per GPa, though a soft crystal's error per GPa can be many times that."}, "notes": ["Its molecules, chains or layers are only weakly bound to one another, so the modulus, and any slope per GPa, is rough.", "The remaining notes are on the crystal's structure and ground state.", "The gap in r²SCAN+rVV10 is typically 20 to 30% too narrow, by our tests."], "values": {"gap_slope_with_pressure_meV_per_GPa": -86.8, "gap_slope_with_log_volume_eV": 1.92, "least_direct_gap_slope_with_log_volume_eV": 1.51, "hydrostatic_bulk_modulus_GPa": 22.1}, "structure": {"origin_choice": 2, "cell": {"a": 3.82, "b": 5.36, "c": 7.816}, "sites": [["Sc", "2a", 0.25, 0.25, 0.1339], ["Se", "2b", 0.25, 0.75, 0.1093], ["Br", "2b", 0.25, 0.75, 0.6301]], "relaxed_in": "r²SCAN+rVV10", "starting_structure": "a calculated one, made by putting other elements into a structure from the Materials Project or the Crystallography Open Database and relaxing it with the learned potential PET-OMat"}, "ground_state": {"method": "r²SCAN+rVV10", "program": "dft", "energy_above_hull_meV_per_atom": 2, "band_gap_eV": 1.78, "magnetic_order": "none"}, "notes_on_the_results": {"notes": ["With 2% less and more volume (steps of 0.02 in ln V), and the shape and atoms relaxed, the pressure changes by +0.49 and −0.39 GPa, which is a bulk modulus of 22.1 GPa. Each 1% of volume changes a by 0.14%, b by 0.09% and c by 0.77%.", "The r²SCAN+rVV10 gap changes by −39 meV when squeezed and by +37 meV when stretched, so dE/d ln V is 1.92 eV and dE/dP is −86.8 meV per GPa.", "The least direct gap changes by −29 meV when squeezed and by +31 meV when stretched, so its dE/d ln V is 1.51 eV and its dE/dP is −68.4 meV per GPa."]}, "run_times": {"this_property": ["r²SCAN+rVV10 relaxation in a fixed cell, 8 runs (6 atoms, 240 k-points): from 5 s (1 step) to 14 s (4 steps) on 16 vCPUs (Intel Xeon), summing to 70 s.", "r²SCAN+rVV10 single point with band energies, 3 runs (6 atoms): from 10 s (60 k-points, bands at 57 k-points) to 10 s (48 k-points, bands at 58 k-points) on 4 vCPUs (Intel Xeon), summing to 30 s.", "Together these used 21 vCPU-minutes."]}}